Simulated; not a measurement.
{"formula": "Cr2Se3", "space_group": "P-31c", "property": "lattice thermal conductivity", "of": {"temperature_K": 600}, "method": {"name": "the phonons' Boltzmann equation with three-phonon, four-phonon and isotope scattering but none by electrons or spins, and wave-like tunnelling between branches, on forces from r²SCAN", "program": "The DFT code, phono3py 4.13 and FourPhonon 1.3, with our own scripts for the force constants", "known_error": "In our test of r²SCAN near 300 K on 44 crystals that are bonded in three dimensions, it lay typically 13% above single crystals' measured values and 50% above polycrystals', and one in ten was off by a factor of 2. None of those was a metal or a magnet, or held hydrogen."}, "notes": ["The conductivity is a mean over directions, for the perfect lattice as it is at 0 K, whether or not that survives to this temperature.", "The force constants were fitted to the forces in 70 randomly displaced supercells, without the long-range forces of Born charges, which need a gap.", "The forces are those of the ferromagnetic state that was calculated, at 0 K. Heat that the spins carry is left out, and so is their scattering of phonons. That scattering would lower the lattice's part, above all where the spins are disordered.", "In r²SCAN the crystal has no gap, or one of under 0.1 eV. Heat that electrons carry, which is most of a good metal's, is left out, and so is their scattering of phonons. In our test, InAs, InSb and black phosphorus, whose calculated gaps are under 0.1 eV, came within 13% of their measured conductivities. Cu, TiC and θ-TaN came within 15% of the lattice's part in published calculations that have that scattering, but W was 4 times as high. Al was about 2 to 3.5 times as high as published even without it. TiN, HfN, TaC and NbC, which were checked for their high values, were 4 to 9 times as high as published lattice parts.", "The strongest bonds set the cubic forces' share, which says little of a loosely held atom.", "The carriers' medians are weighted by the heat that each mode carries, and that of the free path needn't be the product of the other two. These medians follow whichever modes still carry the heat, so more scattering can raise them.", "Branches are counted from the lowest at each wavevector.", "The phonons' mesh has 405 wavevectors, and a listed mode's share of the heat is that of all its equivalent wavevectors together. The modes nearest Γ also stand for the longer waves that the mesh misses, so their shares, and those of the lowest frequencies, depend on the mesh.", "Tunnelling between branches is in the conductivity, and is left out of the shares of the heat and of the medians.", "This cell is nearly made up of copies of a smaller one, whose branches it folds together, so tunnelling's share isn't settled. In our test, on structures that a learned potential relaxed and with its forces, practically pure MgO, Si and AlN in cells of 16 to 64 atoms got 11 to 25% less conductivity than in their own cells, and up to 22% of it counted as tunnelling, against under 1%.", "An element's sites are numbered in the order in which the structure lists them.", "The heat capacity and the diffusivity too are the vibrations' alone.", "The supercells' electrons are smeared by 0.2 eV, which weakens any anomaly that comes from the Fermi surface.", "Wavevectors q are in the reciprocal axes of the conventional cell.", "The remaining notes are on the crystal's structure and ground state.", "r²SCAN can give a metal moments that are too large, or that the real one lacks, and can choose the wrong order.", "r²SCAN's large moments on Cr made several metals' volumes over 5% too large in our tests."], "caution": "The crystal's structure or ground state is in some doubt; see the notes after the results.", "values": {"conductivity_W_per_m_K": 3.3, "conductivity_by_axis_W_per_m_K": {"a": 3.8, "b": 3.8, "c": 2.3}, "isotopically_pure_conductivity_W_per_m_K": 3.3, "conductivity_in_100_nm_grains_W_per_m_K": 2.5, "conductivity_by_axis_within_one_100_nm_grain_W_per_m_K": {"a": 2.9, "b": 2.9, "c": 1.6}, "frequency_below_which_heat_is_carried_in_100_nm_grains_cm-1": {"50%": 63, "90%": 118}, "percent_of_heat_by_the_lowest_three_branches_in_100_nm_grains": 58, "lattice_thermal_diffusivity_mm2_per_s": 1.7, "isochoric_heat_capacity_MJ_per_m3_K": 1.99, "heat_carriers": {"median_free_path_nm": 24, "median_speed_km_per_s": 2.4, "median_lifetime_ps": 9.0, "percent_of_heat_capacity_that_carries_half_the_heat": 1.4}, "frequency_below_which_heat_is_carried_cm-1": {"50%": 57, "90%": 107}, "percent_of_heat_by_frequency_cm-1": {"0 to 20": 4, "20 to 40": 28, "40 to 60": 22, "60 to 80": 26, "80 to 100": 9, "100 to 120": 4, "120 to 140": 2, "140 to 160": 2, "over 160": 3}, "percent_of_heat_by_branch": {"1": 19, "2": 19, "3": 28, "4": 6, "5": 10, "6": 4, "7 to 60": 14}, "modes_that_carry_the_most_heat": [{"branch": 3, "at": "q = (1/9, 0, 0)", "equivalent_wavevectors": 6, "frequency_cm-1": 32, "speed_km_per_s": 4.6, "lifetime_ps": 32, "percent_of_heat": 6.3}, {"branch": 1, "at": "q = (1/9, 0, 1/5)", "equivalent_wavevectors": 12, "frequency_cm-1": 22, "speed_km_per_s": 2.4, "lifetime_ps": 47, "percent_of_heat": 4.2}, {"branch": 3, "at": "q = (1/9, 0, 1/5)", "equivalent_wavevectors": 12, "frequency_cm-1": 40, "speed_km_per_s": 4.3, "lifetime_ps": 11, "percent_of_heat": 3.1}, {"branch": 3, "at": "q = (0, 0, 1/5)", "equivalent_wavevectors": 2, "frequency_cm-1": 23, "speed_km_per_s": 3.9, "lifetime_ps": 65, "percent_of_heat": 2.8}, {"branch": 2, "at": "q = (1/9, 0, 1/5)", "equivalent_wavevectors": 12, "frequency_cm-1": 25, "speed_km_per_s": 2.8, "lifetime_ps": 20, "percent_of_heat": 2.3}, {"branch": 3, "at": "q = (1/9, 1/9, 0)", "equivalent_wavevectors": 6, "frequency_cm-1": 54, "speed_km_per_s": 4.3, "lifetime_ps": 18, "percent_of_heat": 2.3}, {"branch": 1, "at": "q = (1/9, 0, 2/5)", "equivalent_wavevectors": 12, "frequency_cm-1": 32, "speed_km_per_s": 2.4, "lifetime_ps": 25, "percent_of_heat": 1.8}, {"branch": 2, "at": "q = (1/9, 0, 0)", "equivalent_wavevectors": 6, "frequency_cm-1": 20, "speed_km_per_s": 2.9, "lifetime_ps": 20, "percent_of_heat": 1.6}], "heat_capacity_weighted_anharmonic_linewidth_percent_of_frequency": 2.1, "cubic_forces_at_classical_thermal_displacements_percent_of_harmonic": 25, "four_phonon_percent_of_heat_carrying_phonons_scattering": 7, "tunnelling_percent_of_conductivity": null}, "structure": {"cell": {"a": 6.333, "c": 11.788}, "sites": [["Cr", "2b", 0, 0, 0], ["Cr", "2c", "1/3", "2/3", 0.25], ["Cr", "4f", "1/3", "2/3", 0.5131], ["Se", "12i", 0.0155, 0.3415, 0.1191]], "relaxed_in": "r²SCAN", "starting_structure": "a calculated one from the Materials Project"}, "ground_state": {"method": "r²SCAN", "program": "dft", "energy_above_hull_meV_per_atom": 0, "magnetic_order": "ferromagnetic"}, "notes_on_the_results": {"notes": ["The conductivity would be 8% higher without four-phonon scattering, and unchanged in the relaxation-time approximation.", "Our own correction for the longest sound waves, which phono3py's mesh samples poorly, gives 10% of the conductivity.", "The grains' walls are taken to scatter every phonon. The conductivity in grains includes 0.27 W/(m K) of tunnelling, which was calculated again with the walls' scattering added to the modes' widths. The values by axis within one grain include tunnelling.", "Tunnelling isn't calculated again for the mean values without four-phonon scattering and with one isotope of each element, but is held at 0.27 W/(m K).", "By the fitted force constants, the lowest optical mode at Γ is 56 cm⁻¹, moving the atoms mostly perpendicular to c, with 73% of its kinetic energy on Se and 27% on Cr (19% on Cr3); and the lowest mode of the waves that double the cell, at A, is 37 cm⁻¹, moving the atoms mostly perpendicular to c, with 70% of its kinetic energy on Se and 30% on Cr (17% on Cr3). Under 40 cm⁻¹ the fit can be off by tens of cm⁻¹, and can hide a weak instability. A mode can be low because its atoms are heavy, so these shares needn't show which atom is held most loosely.", "A separate calculation of its harmonic spectrum, by frozen waves, found no imaginary mode at its own wavevectors.", "The remaining notes are on the crystal's structure and ground state.", "The gap depends on the magnetic order: on the k-points of the final runs in r²SCAN, an order with opposed spins at +14.6 meV per Cr has a gap of about 0.3 eV, where the given order has none.", "The ground state's bands, in r²SCAN, touch or overlap only slightly, and that functional can close a real gap."]}, "run_times": {"this_property": ["Drawing of randomly displaced supercells: 2 s on 4 vCPUs (AMD EPYC).", "r²SCAN single point, 74 runs (spin-polarised): from 66 s (80 atoms, 2×2×2 k-mesh) to 8.8 min (100 atoms, 24 k-points) on 16 vCPUs (AMD EPYC), summing to 3.9 h.", "phono3py and FourPhonon, phonon Boltzmann transport with three-phonon scattering and randomly sampled four-phonon processes, after a fit of force constants to given forces (20 atoms, 405 three-phonon q-points): 5.0 min on 16 vCPUs (AMD EPYC).", "Together these used 63 vCPU-hours."]}}